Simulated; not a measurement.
{"formula": "MgZr(BO3)2", "space_group": "R-3", "property": "band gap under pressure", "method": {"name": "r²SCAN, from cells of slightly less and more volume with the shape and atoms relaxed, at 0 K", "program": "dft", "known_error": "In our tests of r²SCAN on nine mostly stiff crystals without moments, the gap's dE/d ln V was on average 1.0 eV from the measured one and its dE/dP 7 meV per GPa, though a soft crystal's error per GPa can be many times that."}, "notes": ["The remaining notes are on the crystal's structure and ground state.", "The gap in r²SCAN is typically 20 to 30% too narrow, by our tests."], "structure": {"cell": {"a": 4.753, "c": 15.169}, "sites": [["Mg", "3a", 0, 0, 0], ["Zr", "3b", 0, 0, 0.5], ["B", "6c", 0, 0, 0.2515], ["O", "18f", 0.0021, 0.2908, 0.2502]], "relaxed_in": "r²SCAN", "starting_structure": "a calculated one, made by putting other elements into a structure from the Materials Project or the Crystallography Open Database and relaxing it with the learned potential PET-OMat"}, "values": {"gap_slope_with_pressure_meV_per_GPa": 14.9, "gap_slope_with_log_volume_eV": -2.16, "least_direct_gap_slope_with_log_volume_eV": -2.8, "hydrostatic_bulk_modulus_GPa": 145}, "ground_state": {"method": "r²SCAN", "program": "dft", "energy_above_hull_meV_per_atom": 16, "band_gap_eV": 4.84, "magnetic_order": "none"}, "notes_on_the_results": {"notes": ["With 2% less and more volume (steps of 0.02 in ln V), and the shape and atoms relaxed, the pressure changes by +3.04 and −2.75 GPa, which is a bulk modulus of 145 GPa. Each 1% of volume changes a by 0.24% and c by 0.52%.", "The r²SCAN gap changes by +44 meV when squeezed and by −42 meV when stretched, so dE/d ln V is −2.16 eV and dE/dP is 14.9 meV per GPa.", "The least direct gap changes by +57 meV when squeezed and by −55 meV when stretched, so its dE/d ln V is −2.80 eV and its dE/dP is 19.3 meV per GPa."]}, "run_times": {"this_property": ["r²SCAN relaxation in a fixed cell, 5 runs (10 atoms, 432 k-points): from 5 s (1 step) to 11 s (5 steps) on 16 vCPUs (AMD EPYC), summing to 39 s.", "r²SCAN single point with band energies, 3 runs (10 atoms, 100 k-points): from 6 s to 7 s (both of those: bands at 37 k-points) on 4 vCPUs (AMD EPYC), summing to 19 s.", "Together these used 12 vCPU-minutes."]}}